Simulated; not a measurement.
{"formula": "Ca(HSeO4)2·H2O", "space_group": "P2_1/c", "property": "spin–orbit splittings at the band edges", "method": {"name": "r²SCAN with spin–orbit coupling", "program": "dft", "known_error": "In our tests on 11 semiconductors with no atom heavier than tellurium, r²SCAN's split-off energies were typically 5% under the measured ones (in Carrier and Wei, arXiv:cond-mat/0403409), while its gaps are usually too narrow, and its spin splittings have had only one test against measurement (Sakano et al., arXiv:1205.3005)."}, "notes": ["The bands, and so the gap, were made self-consistent with spin–orbit coupling, with no atom moved.", "The crystal has an inversion, which with time reversal keeps every level twofold, so no band's spins are split.", "The remaining notes are on the crystal's structure and ground state.", "The gap in r²SCAN+rVV10 is typically 20 to 30% too narrow, by our tests."], "structure": {"cell": {"a": 5.743, "b": 14.903, "c": 8.072, "beta": 92}, "sites": [["Ca", "4e", 0.2221, 0.1038, 0.0766], ["H", "4e", 0.1471, 0.2003, 0.5001], ["H", "4e", 0.1627, 0.205, 0.6919], ["H", "4e", 0.2586, 0.5086, 0.9639], ["H", "4e", 0.4861, 0.7043, 0.9083], ["Se", "4e", 0.239, 0.5765, 0.2193], ["Se", "4e", 0.2787, 0.6324, 0.7089], ["O", "4e", 0.0041, 0.6358, 0.1824], ["O", "4e", 0.0235, 0.665, 0.6385], ["O", "4e", 0.2041, 0.5259, 0.3972], ["O", "4e", 0.2462, 0.0119, 0.5818], ["O", "4e", 0.2348, 0.2281, 0.5925], ["O", "4e", 0.2743, 0.5258, 0.7596], ["O", "4e", 0.3146, 0.6887, 0.8929], ["O", "4e", 0.4783, 0.6338, 0.2164], ["O", "4e", 0.4962, 0.6589, 0.5971]], "relaxed_in": "r²SCAN+rVV10", "starting_structure": "a calculated one from the Materials Project"}, "values": {"r²SCAN_gap_without_the_coupling_eV": 4.47, "r²SCAN_gap_with_the_coupling_eV": 4.48, "valence_top_at": "Γ", "conduction_bottom_at": "Γ", "valence_spin_splitting_meV": 0, "valence_spin_splitting_coefficient_α_eV_Å": 0, "conduction_spin_splitting_meV": 0, "conduction_spin_splitting_coefficient_α_eV_Å": 0}, "ground_state": {"method": "r²SCAN+rVV10", "program": "dft", "energy_above_hull_meV_per_atom": 1, "magnetic_order": "none"}, "notes_on_the_results": {"notes": ["Without the coupling, neither edge is a threefold level that lies clear of the other bands, so no split-off energy is given."]}, "run_times": {"this_property": ["r²SCAN single point, 2 runs (64 atoms): 23 s (18 k-points) and 37 s (60 k-points) on 16 vCPUs (Intel Xeon).", "r²SCAN single point with band energies, 2 runs (64 atoms, 18 k-points): 7 s (bands at 5 k-points) and 24 s (bands at 46 k-points) on 16 vCPUs (AMD EPYC).", "r²SCAN+SOC single point with band energies (64 atoms, 18 k-points, with a search for the band edges over many further k-points): 51 s on 16 vCPUs (AMD EPYC).", "Together these used 38 vCPU-minutes."]}}